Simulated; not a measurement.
{"material": "amorphous Hf₇₃Zr₁₈Si₉ oxide", "family": "amorphous high-κ oxides", "design": {"base": "Hf", "second": "Si", "second_percent": 9, "third": "Zr", "third_percent": 18, "fourth": null, "fourth_percent": 0, "nitrogen": 0}, "nominal_atomic_percent": {"Hf": 24.33, "O": 66.67, "Si": 3.0, "Zr": 6.0}, "method": "One cell of this glass, which learned potentials quenched from the melt and DFT then relaxed. One cell's values scatter about the glass's. Springs kept the hot anions from pairing. So fast a quench leaves more disorder than a real glass has, and the composition may really crystallise or unmix. VASP then calculated the cells in r²SCAN+rVV10 at one k-point, without spin. A cell counts as relaxed if no force is over 0.15 eV/Å. A learned potential proposes how the ions follow a strain or a field, and directions in which it slides are pinned. That can leave one cell's modulus a fifth too high. The moduli are Voigt's averages, an upper bound. Neighbours are counted within 1.32 times the cation's usual distance to its three nearest anions, and their means are over the cations. The mean bond length averages each kind of bond's median. The formation energy is from the elements' crystals and molecules, whose runs had their own cutoff and k-meshes, with no correction. The electrons' responses are plain r²SCAN's. The spectrum is of independent electrons on a finer mesh, with the empty bands raised by HSE06's shift. Tauc's line is fitted where α is 30,000 to 200,000 per cm, and no gap is given where it ends well below the cells' lowest transitions. The index is at 633 nm, from ε∞ in a finite field, with that spectrum's dispersion.", "check_against_measurements": {"summary": "Against measurements on dense films and bulk glasses of oxides and oxynitrides, this method's mean error, and its root-mean-square error in a change, were: density 1% low and 5% (45 cases); Young's modulus 18% low and 21% (29 cases); index 1% high and 3% (34 cases); dielectric constant κ 3% low and 37% (76 cases); Tauc gap 13% low and 23% (31 cases, and 1 with no value). Over amorphous materials of all sorts, they were 1% high and 2% for 50 bond lengths, and 1% high and 13% for 53 coordination numbers. No formation energy or thermal conductivity was compared.", "properties": {"density": {"bar": "met", "least_change_taken_as_resolved": "12%"}, "Young's modulus": {"bar": "missed, with an error in a change of 21% (23% among films), against a bar of 11% and 64% for predicting no change", "least_change_taken_as_resolved": "26%"}, "refractive index": {"bar": "missed, with an error in a change of 4.1% among films, against a bar of 3.5% and 19% for predicting no change", "least_change_taken_as_resolved": "7%"}, "dielectric constant κ": {"bar": "missed, with an error in a change of 37% (45% among films), against a bar of 15% and 90% for predicting no change", "least_change_taken_as_resolved": "57%"}, "Tauc gap": {"bar": "missed, with an error in a change of 23%, against a bar of 9% and 39% for predicting no change", "least_change_taken_as_resolved": "26%"}, "mean bond length": {"bar": "missed, with an error in a change of 2.7% among films, against a bar of 2% and 22% for predicting no change", "least_change_taken_as_resolved": "4%"}, "mean coordination number": {"bar": "missed, with an error in a change of 13% (15% among films), against a bar of 10% and 69% for predicting no change", "least_change_taken_as_resolved": "17%"}}}, "atoms_in_the_cell": {"Hf": 24, "O": 66, "Si": 3, "Zr": 6}, "density_g_per_cm3": 7.88, "youngs_modulus_gpa": 131.008, "mean_coordination": 6.03, "mean_bond_length_angstrom": 2.071, "formation_energy_ev_per_atom": -3.636, "static_dielectric_constant": 16.744, "refractive_index": 2.036, "tauc_gap_ev": 5.495, "bulk_modulus_gpa": 116.441, "shear_modulus_gpa": 49.908, "electronic_dielectric_constant": 4.028, "hse06_gap_between_levels_at_gamma_ev": 5.38, "failures": [], "structure_from_the_learned_potential": {"cubic_cell_side_angstrom": 10.809, "positions_angstrom": {"Hf": [[1.346, 1.678, 10.283], [8.686, 8.267, 6.068], [7.218, 3.364, 6.094], [6.571, 1.092, 8.22], [9.728, 2.497, 8.058], [7.474, 2.626, 2.565], [4.475, 1.594, 0.64], [3.933, 2.823, 4.167], [3.763, 2.761, 8.292], [2.958, 4.532, 1.019], [6.607, 5.803, 0.642], [1.732, 6.054, 4.334], [6.911, 5.675, 3.973], [9.083, 1.221, 0.162], [0.33, 6.098, 7.675], [10.075, 4.529, 0.416], [0.908, 10.04, 8.18], [1.0, 0.999, 2.874], [4.285, 6.447, 9.413], [9.261, 0.84, 5.078], [4.725, 5.367, 6.442], [1.201, 9.122, 5.055], [5.352, 8.938, 7.299], [6.094, 10.731, 4.582]], "O": [[4.714, 1.078, 3.813], [6.302, 1.855, 1.28], [2.555, 6.141, 10.43], [2.095, 9.986, 6.597], [0.114, 0.919, 0.983], [9.338, 6.758, 7.35], [8.44, 6.999, 4.553], [10.356, 2.848, 9.957], [5.143, 8.967, 5.136], [6.553, 9.978, 8.773], [9.208, 9.095, 2.322], [5.185, 7.288, 0.338], [5.747, 2.891, 7.354], [7.416, 6.799, 2.26], [4.751, 10.361, 0.591], [2.457, 5.682, 2.541], [3.532, 4.73, 8.065], [4.548, 8.497, 9.118], [0.057, 5.588, 9.609], [10.355, 9.348, 6.458], [1.182, 6.999, 6.168], [3.013, 4.729, 5.288], [8.045, 1.803, 9.358], [3.112, 2.807, 10.355], [3.433, 2.416, 6.263], [5.018, 1.524, 9.427], [7.388, 7.367, 9.997], [10.668, 1.698, 6.323], [0.366, 4.501, 4.771], [5.66, 0.098, 6.61], [7.826, 10.21, 0.391], [5.629, 3.86, 4.721], [5.843, 5.583, 8.469], [4.269, 7.141, 7.06], [2.075, 10.759, 9.603], [6.673, 9.877, 2.842], [8.853, 2.981, 1.159], [6.815, 5.421, 6.153], [0.753, 8.098, 8.782], [6.673, 4.469, 2.303], [10.079, 2.362, 3.672], [8.599, 0.788, 2.298], [10.19, 6.692, 0.879], [1.1, 3.732, 0.918], [2.158, 10.177, 3.429], [9.898, 4.955, 2.564], [8.121, 4.988, 10.336], [0.253, 4.133, 7.33], [1.686, 8.681, 0.948], [5.095, 6.475, 4.389], [4.419, 8.445, 2.644], [7.065, 7.965, 7.169], [8.203, 1.59, 6.826], [2.844, 7.809, 4.565], [8.421, 4.035, 7.649], [1.782, 2.247, 8.187], [0.307, 7.546, 3.82], [4.837, 4.882, 0.066], [2.596, 0.921, 1.389], [1.916, 2.296, 4.112], [8.034, 10.028, 5.235], [10.373, 0.579, 9.016], [10.742, 10.642, 4.181], [7.376, 1.704, 4.479], [8.416, 4.117, 4.431], [3.942, 3.155, 2.153]], "Si": [[4.389, 7.925, 4.137], [8.015, 10.111, 2.028], [9.967, 3.98, 3.847]], "Zr": [[0.936, 7.304, 10.607], [6.139, 8.991, 10.486], [7.759, 5.956, 8.474], [1.473, 2.972, 6.135], [9.483, 7.218, 2.683], [3.156, 9.662, 1.707]]}}, "structure_relaxed_by_dft": {"cubic_cell_side_angstrom": 10.796, "positions_angstrom": {"Hf": [[1.339, 1.677, 10.273], [8.686, 8.246, 6.06], [7.212, 3.354, 6.09], [6.561, 1.093, 8.213], [9.719, 2.491, 8.052], [7.46, 2.624, 2.571], [4.475, 1.611, 0.634], [3.924, 2.856, 4.15], [3.759, 2.768, 8.284], [2.943, 4.534, 1.001], [6.6, 5.786, 0.63], [1.722, 6.044, 4.338], [6.9, 5.669, 3.968], [9.061, 1.219, 0.166], [0.345, 6.078, 7.676], [10.052, 4.522, 0.423], [0.908, 10.033, 8.159], [1.002, 1.006, 2.864], [4.273, 6.438, 9.386], [9.252, 0.816, 5.075], [4.728, 5.357, 6.433], [1.217, 9.122, 5.036], [5.341, 8.937, 7.29], [6.081, 10.725, 4.58]], "O": [[4.718, 1.108, 3.801], [6.314, 1.848, 1.256], [2.551, 6.137, 10.413], [2.119, 9.968, 6.589], [0.104, 0.915, 0.986], [9.337, 6.734, 7.331], [8.423, 6.983, 4.548], [10.338, 2.844, 9.951], [5.12, 8.968, 5.132], [6.543, 9.973, 8.763], [9.212, 9.088, 2.324], [5.178, 7.274, 0.333], [5.732, 2.902, 7.351], [7.413, 6.788, 2.248], [4.753, 10.368, 0.589], [2.434, 5.678, 2.53], [3.499, 4.737, 8.052], [4.545, 8.489, 9.113], [0.08, 5.568, 9.604], [10.344, 9.359, 6.451], [1.199, 6.979, 6.174], [3.029, 4.728, 5.256], [8.035, 1.803, 9.347], [3.1, 2.821, 10.333], [3.436, 2.433, 6.25], [5.004, 1.525, 9.413], [7.37, 7.347, 9.971], [10.662, 1.667, 6.324], [0.368, 4.485, 4.778], [5.657, 0.114, 6.597], [7.826, 10.184, 0.393], [5.638, 3.868, 4.717], [5.826, 5.559, 8.453], [4.276, 7.135, 7.056], [2.071, 10.732, 9.604], [6.658, 9.847, 2.843], [8.847, 2.975, 1.173], [6.816, 5.416, 6.153], [0.758, 8.092, 8.765], [6.662, 4.463, 2.297], [10.062, 2.348, 3.672], [8.576, 0.785, 2.316], [10.17, 6.671, 0.879], [1.093, 3.703, 0.929], [2.172, 10.173, 3.422], [9.891, 4.947, 2.568], [8.125, 4.976, 10.324], [0.247, 4.113, 7.325], [1.658, 8.674, 0.965], [5.095, 6.475, 4.388], [4.406, 8.436, 2.629], [7.059, 7.962, 7.149], [8.197, 1.587, 6.819], [2.836, 7.792, 4.554], [8.41, 4.029, 7.647], [1.778, 2.222, 8.175], [0.295, 7.545, 3.849], [4.829, 4.869, 0.054], [2.593, 0.942, 1.389], [1.919, 2.298, 4.103], [8.016, 10.003, 5.225], [10.36, 0.58, 9.014], [10.741, 10.627, 4.171], [7.362, 1.697, 4.485], [8.403, 4.107, 4.427], [3.945, 3.166, 2.137]], "Si": [[4.381, 7.921, 4.125], [8.004, 10.091, 2.035], [9.953, 3.968, 3.849]], "Zr": [[0.925, 7.301, 10.596], [6.124, 8.98, 10.483], [7.744, 5.948, 8.44], [1.468, 2.95, 6.131], [9.47, 7.208, 2.685], [3.148, 9.66, 1.691]]}}, "run_times": ["melt and quench on the learned potential PET-MAD-S 1.6 (with VASP's single points, to correct its pressure), 6 runs (99 to 102 atoms): 3,534 to 7,330 s each on 4 vCPUs (AMD EPYC, Intel Xeon).", "r²SCAN+rVV10 relaxation in VASP, 6 runs (99 to 102 atoms): 289 to 482 s each on 16 vCPUs (AMD EPYC).", "r²SCAN response to a field in VASP, 4 runs (99 to 102 atoms): 1,174 to 1,686 s each on 16 vCPUs (AMD EPYC, Intel Xeon).", "r²SCAN+rVV10 force constants in VASP, 4 runs (99 to 102 atoms): 431 to 867 s each on 16 vCPUs (AMD EPYC, Intel Xeon).", "r²SCAN+rVV10 elastic constants in VASP, 6 runs (99 to 102 atoms): 836 to 1,173 s each on 16 vCPUs (AMD EPYC, Intel Xeon).", "HSE06 levels in VASP, 4 runs (99 to 102 atoms): 216 to 299 s each on 16 vCPUs (AMD EPYC, Intel Xeon).", "r²SCAN optical spectrum in VASP, 4 runs (99 to 102 atoms): 720 to 858 s each on 16 vCPUs (AMD EPYC)."]}